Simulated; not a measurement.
{"material": "rutile TiO₂ with 2 Nd for Ti and 1 O vacancy in 12 formula units, in the lowest arrangement found, stress-free", "wanted": "its permittivity, soft modes and gap, as a capacitor's dielectric", "series": ["rutile TiO₂ with 2 M for Ti and 1 O vacancy in 12 formula units, in the lowest arrangement found, stress-free: M changes", "rutile TiO₂ with n times 2 Nd for Ti and 1 O vacancy, in the lowest arrangement found, stress-free: the share changes"], "method": "Plane-wave PAW DFT in VASP 6.6.1 (a patched build, r10 and r13), at 0 K and without spin, in a neutral periodic cell, Ti₁₀Nd₂O₂₃. It has a cutoff of 600 eV, mostly the GW potentials, a correction for Pulay stress, and 8 k-points, moved a quarter of a step off Γ. The 4f shell of Nd is held in the core. The learned potential PET-MAD relaxed all 38 distinct arrangements of the added and missing atoms. It then searched for distortions from 212 shaken starts, and PBEsol relaxed its lowest 2 minima and went on from the lowest. The arrangements had two searches, of which the second and longer favoured symmetric ones, and replaced the first only if PBEsol put it 3 meV per formula unit lower. Each functional relaxed the atoms and the lattice itself, and went on downhill wherever a vibration at Γ was unstable, alone or with a strain, whose stiffness was taken from the learned potential. So only distortions with this cell's period were tried. Force constants are by central differences: along all 102 directions in PBEsol, and along the soft and polar ones (21 in r²SCAN+rVV10 and 32 in the LDA) in the others, with PBEsol's between the rest. Optical permittivities and Born charges are by perturbation theory, which VASP doesn't have for meta-GGAs. So each permittivity that is labelled r²SCAN+rVV10 has that functional's structure and forces, but PBEsol's optical part and Born charges on that structure. For fields of 1 MV/cm, the atoms are relaxed at fixed strain under the field's forces on their zero-field Born charges, with the symmetry that the field leaves. Gaps are on a finer mesh through Γ. A hybrid's is for the r²SCAN+rVV10 structure, as PBEsol's gap there plus the hybrid's change from it on a coarse mesh. The dielectric-dependent hybrid is PBE0 with its share of exact exchange set to 1 over PBEsol's mean optical permittivity there.", "definitions": "Permittivities are relative and at fixed strain, for one domain with classical ions at 0 K, and have no part from moving walls, hopping defects or carriers. a, b and c are the conventional axes of the ideal rutile structure, as this cell deforms them. Where it shears them, values along a, b and c are along the three perpendicular directions that lie nearest to them. A mean is a third of the trace. A numerical range is for every force constant being 0.1 eV/Å² stiffer or softer, and a permittivity is given as over a value where a direction that carries a dipole is too flat to resolve. The permittivity between two fields is the change in electric displacement over the change in field, each applied to the relaxed cell. An axis's soft mode is the lowest transverse vibration that gives at least a tenth of the ions' permittivity along it, or else the one that gives most. Where several give about a tenth, a slight change in the forces can change which that is. A negative frequency is an imaginary one. A polar distortion is one that allows a polarisation which the ions on their ideal sites wouldn't, and may be only a dopant's off-centring. Shifts are from the nearest ideal sites, less the anions' mean shift. Their polarisation has no part from the electrons, and includes that of the atoms that move around a dopant or vacancy, which isn't ferroelectricity. Space groups hold within 0.012 Å, and coordinations are Hoppe's effective ones. A cell's framework is the bonds of the cations on Ti's sites, up to 1.3 times each one's mean length. The cell counts as its phase while it keeps most of the ideal framework's bonds, gains few others, and keeps roughly its shape, so it may be tilted, distorted, or rebuilt around a dopant.", "known_errors": ["Against measurements, where the first method is judged by marks that were set beforehand. In these checks alone, a cell with any polar distortion counts as having a 1/ε of 0, since none of the measured crystals is ferroelectric.", "1/ε of rutile, anatase, SnO₂ and GeO₂ at room temperature, in r²SCAN+rVV10, PBEsol and the LDA: 7 values are off by a mean 27%, 31% and 21%, or with signs −23%, −31% and −19% (mark 20%). That misses.", "1/ε of rutile, titanates and BaZrO₃ under 50 K, in r²SCAN+rVV10, PBEsol and the LDA: 6 values are off by a mean 32%, 49% and 31%, or with signs −27%, −49% and −2.7% (mark 20%). That misses.", "1/ε between undoped oxides or their axes, in r²SCAN+rVV10, PBEsol and the LDA: 20 changes are off by 23%, 24% and 26% of their mean size (mark 50%); the sign is right in 20, 20 and 20 of 20 (mark 80%). That passes. Scored again afterwards, with each polar cell's own permittivity: 20 changes are off by 24%, 26% and 26% of their mean size; the sign is right in 20, 19 and 20 of 20.", "1/ε with doping or alloying, in rutile, perovskites and MgO, where Al in rutile has only a sign, in r²SCAN+rVV10, PBEsol and the LDA: 7 changes are off by 132%, 122% and 136% of their mean size (mark 50%); the sign is right in 8, 5 and 7 of 10 (mark 80%). That misses. Scored again afterwards, with each polar cell's own permittivity: 7 changes are off by 62%, 72% and 63% of their mean size; the sign is right in 8, 6 and 7 of 10.", "SrTiO₃'s permittivity between ±1 MV/cm at room temperature, from a fit that is probably extrapolated, and which of two directions in rutile a field lowers more, in r²SCAN+rVV10, PBEsol and the LDA: 1 value is off by 39%, 54% and 17%, or with signs 39%, 54% and 17% (mark 30%); the sign is right in 1, 1 and 1 of 1 (mark 100%). That misses.", "Undoped oxides' soft modes at room temperature, in r²SCAN+rVV10, PBEsol and the LDA: 11 values are off by a mean 17%, 27% and 15%, or with signs −14%, −27% and −9% (mark 15%). That misses.", "Undoped oxides' lattice constants at room temperature, in r²SCAN+rVV10, PBEsol and the LDA: 12 values are off by a mean 0.2%, 0.3% and 1.2%, or with signs −0.2%, −0.3% and −1.2% (mark 0.5%). That passes.", "Undoped oxides' optical permittivity, which for the first method is PBEsol's on its structure, in r²SCAN+rVV10, PBEsol and the LDA: 7 values are off by a mean 15%, 16% and 15%, or with signs 15%, 16% and 15% (mark 10%). That misses.", "Undoped oxides' gaps, mostly optical ones, in HSE06, the dielectric-dependent hybrid, r²SCAN+rVV10, PBEsol and the LDA: 18 values are off by a mean 8%, 6%, 29%, 42% and 40%, or with signs −2.6%, 3.0%, −29%, −42% and −40% (mark 10%); 11 changes are off by 38%, 20%, 38%, 48% and 43% of their mean size (mark 50%); the sign is right in 10, 11, 10, 9 and 10 of 11 (mark 80%). That passes.", "Undoped rutile TiO₂ is much too soft here. Its permittivity in r²SCAN+rVV10 is about 270 along a and 440 along c, against a measured 90 and 167 at room temperature, and 115 and 251 at 4 K (Samara and Peercy). So it probably turns polar too readily with strain or dopants. In PBEsol even the stress-free crystal distorts, by its vibration at (½, ½, ¼), which the real one doesn't.", "A ferroelectric cell's permittivity is that of one frozen domain. So a dopant or strain that makes it more polar can lower it here, and yet raise it at room temperature, by bringing the Curie point nearer. No such permittivity has a check against measurements.", "A finer k-mesh moved a soft mode's force constant by up to 0.1 eV/Å² in rutile, anatase and SrTiO₃, which is about 3% of a permittivity of 100, and 30% of one of 1,000. Equivalent axes can differ by as much. Four cases were repeated whole on finer meshes, which moved their gaps by under 1%.", "In the first 63 repeats in Quantum ESPRESSO, with other potentials, PBEsol's 1/ε differed by a median 3%. Soft crystals differed more: KTaO₃'s permittivity was about 330 here and 2,500 there, and BaO's 109 and 75.", "A doped cell is one arrangement, and not an average over them. So the arrangement, and the cell's shape, can decide the sign of a change, and of a trend with the share.", "The learned potential slightly favours polar forms. Of the first 135 cells that were searched again from another seed, two ended lower, by 1 and 4 meV per formula unit. "], "doubts": ["Some of these results are doubtful; see the notes after them."], "static_permittivity_along_a_b_c": {"r²SCAN+rVV10": [53.6, 49.6, 33.6], "PBEsol": [56.4, 53.6, 36.0], "LDA": [54.6, 48.1, 34.4]}, "mean_static_permittivity": {"r²SCAN+rVV10": 45.6, "PBEsol": 48.7, "LDA": 45.7}, "principal_static_permittivities": {"r²SCAN+rVV10": [32.5, 49.1, 55.2], "PBEsol": [35.7, 52.8, 57.5], "LDA": [32.2, 49.0, 56.0]}, "optical_permittivity_along_a_b_c": {"PBEsol on the r²SCAN+rVV10 structure": [6.35, 6.15, 6.43], "PBEsol": [6.29, 6.05, 6.32], "LDA": [6.48, 6.28, 6.62]}, "along a (the most polarisable axis in PBEsol)": {"static_permittivity's_numerical_range": {"r²SCAN+rVV10": [51.7, 56.0], "PBEsol": [53.8, 61.1], "LDA": [52.6, 57.2]}, "permittivity_between_fields_of_±1_MV_per_cm": {"r²SCAN+rVV10": 53.9, "PBEsol": 56.4, "LDA": 55.2}, "polarisation_gained_in_each_field_uC_per_cm2": {"r²SCAN+rVV10": [4.77, 4.59], "PBEsol": [4.95, 4.86], "LDA": [4.83, 4.76]}, "energy_stored_in_each_field_J_per_cm3": {"r²SCAN+rVV10": [2.41, 2.29], "PBEsol": [2.48, 2.43], "LDA": [2.43, 2.38]}}, "soft_mode_along_a_b_c_per_cm": {"r²SCAN+rVV10": [65, 187, 358], "PBEsol": [134, 179, 46], "LDA": [211, 130, 358]}, "its_share_of_the_ions'_permittivity": {"r²SCAN+rVV10": [0.09, 0.24, 0.09], "PBEsol": [0.13, 0.22, 0.11], "LDA": [0.09, 0.12, 0.1]}, "the_cell's_lowest_and_highest_optical_vibration_per_cm": {"PBEsol": [46, 856]}, "gap_eV": {"r²SCAN+rVV10": 2.75, "PBEsol": 2.39, "LDA": 2.35, "HSE06": 3.93, "dielectric-dependent hybrid": 3.82}, "dielectric-dependent_hybrid's_share_of_exact_exchange": 0.158, "space_group": {"r²SCAN+rVV10": "P1, with a polar distortion", "PBEsol": "P1, with a polar distortion", "LDA": "P1, with a polar distortion"}, "a_b_c_A": {"r²SCAN+rVV10": [4.653, 4.528, 3.152], "PBEsol": [4.653, 4.547, 3.153], "LDA": [4.618, 4.473, 3.112]}, "angles_deg": {"r²SCAN+rVV10": [93.3, 94.1, 87.8], "PBEsol": [93.6, 94.1, 88.2], "LDA": [93.5, 94.3, 87.6]}, "volume_per_formula_unit_A3": {"r²SCAN+rVV10": 33.04, "PBEsol": 33.19, "LDA": 31.97}, "mean_polar_shift_of_Ti_along_a_b_c_A": {"r²SCAN+rVV10": [0.081, 0.076, 0.019], "PBEsol": [0.073, 0.087, 0.014], "LDA": [0.075, 0.077, 0.017]}, "polarisation_of_the_ions'_shifts_by_formal_charges_uC_per_cm2": {"r²SCAN+rVV10": 23.6, "PBEsol": 22.2, "LDA": 23.4}, "what_explains_them_in_r²SCAN+rVV10": {"by_element": {"Ti": {"mean_bond_A": 1.916, "shortest_bond_A": 1.736, "coordination": 5.0, "largest_shift_A": 1.12, "mean_PBEsol_born_charge_along_a_b_c_e": [5.79, 5.41, 5.68]}, "Nd": {"mean_bond_A": 2.405, "shortest_bond_A": 2.233, "coordination": 6.5, "largest_shift_A": 0.89, "mean_PBEsol_born_charge_along_a_b_c_e": [4.0, 4.36, 4.89]}, "O": {"largest_shift_A": 0.99, "mean_PBEsol_born_charge_along_a_b_c_e": [-2.87, -2.73, -2.9]}}, "framework's_bonds": {"ideal": 69, "lost": 2, "new": 6}, "cations_on_the_sites_beside_each_anion_vacancy": ["Nd Ti Ti"], "valence_edge": {"over_the_mean_potential_at_the_oxygen_cores_eV": 122.51, "elements'_shares": {"O": 0.97}}, "conduction_edge": {"over_the_mean_potential_at_the_oxygen_cores_eV": 125.27, "elements'_shares": {"Ti": 0.91, "O": 0.07}}}, "changes": {"from": "rutile TiO₂, stress-free", "1000 over the mean static permittivity": {"r²SCAN+rVV10": 18.8, "PBEsol": 18.4, "LDA": 17.8, "methods_agree_on_the_sign": "yes"}, "the permittivity between fields of ±1 MV/cm along the most polarisable axis": {"r²SCAN+rVV10": -250.1, "PBEsol": -358.6, "LDA": -216.8, "methods_agree_on_the_sign": "yes"}, "the gap, in eV": {"r²SCAN+rVV10": 0.54, "PBEsol": 0.52, "LDA": 0.51, "HSE06": 0.53, "dielectric-dependent hybrid": 0.82, "methods_agree_on_the_sign": "yes"}}, "r²SCAN+rVV10_structure": {"cell_A": [[4.737, 4.611, -0.304], [4.561, -4.438, -0.036], [0.327, 0.256, -9.448]], "fractional_positions": {"Ti": "0.9914 0.4869 0.8127; 0.9221 0.4776 0.4549; 0.9841 0.4827 0.1377; 0.5671 0.0001 0.8693; 0.6503 0.0423 0.5236; 0.9826 0.9717 0.2985; 0.4782 0.0224 0.1815; 0.0397 0.0004 0.9830; 0.4960 0.5073 0.7039; 0.4914 0.4994 0.0174", "Nd": "0.1149 0.9461 0.6344; 0.4350 0.5938 0.3651", "O": "0.0528 0.1949 0.8279; 0.0279 0.7864 0.8542; 0.2140 0.5340 0.6685; 0.9282 0.1700 0.4747; 0.9397 0.7796 0.4695; 0.1363 0.4645 0.3223; 0.9891 0.1798 0.1576; 0.9943 0.7877 0.1501; 0.2006 0.4834 0.0056; 0.5000 0.3035 0.8380; 0.7382 0.0041 0.7027; 0.5133 0.2959 0.5390; 0.2681 0.9612 0.3207; 0.6718 0.9765 0.3192; 0.4807 0.3079 0.1687; 0.3200 0.0133 0.0025; 0.7192 0.0157 0.0089; 0.5059 0.7053 0.8461; 0.4693 0.8168 0.5643; 0.4930 0.7162 0.1364; 0.8092 0.5000 0.6715; 0.7665 0.4926 0.3130; 0.8041 0.4804 0.9899"}}, "notes_on_the_results": {"doubts": ["The rutile cell is partly rebuilt, since its framework has 6 bonds that the ideal phase lacks.", "In r²SCAN+rVV10, PBEsol and the LDA the cell is polar, so its permittivity may be a frozen ferroelectric's, and far from that at room temperature."]}, "run_times": ["a search with the learned potential PET-MAD, 3 runs (35 atoms): 283 to 323 s each on 16 vCPUs (AMD EPYC, Intel Xeon).", "a search with the learned potential PET-MAD, 3 runs (35 atoms): 255 to 525 s each on 32 vCPUs (AMD EPYC, Intel Xeon).", "PBEsol relaxation in VASP, 15 runs (35 atoms): 263 to 1,237 s each on 32 vCPUs (AMD EPYC, Intel Xeon).", "PBEsol forces on displaced atoms in VASP, 26 runs (35 atoms): 1,097 to 2,460 s each on 32 vCPUs (AMD EPYC, Intel Xeon).", "r²SCAN+rVV10 relaxation in VASP, 12 runs (35 atoms): 695 to 1,507 s each on 32 vCPUs (AMD EPYC, Intel Xeon).", "PBEsol permittivity and Born charges by perturbation theory in VASP, 3 runs (35 atoms): 1,310 to 2,718 s each on 32 vCPUs (AMD EPYC).", "r²SCAN+rVV10 forces on displaced atoms in VASP, 25 runs (35 atoms): 577 to 2,665 s each on 32 vCPUs (AMD EPYC, Intel Xeon).", "LDA relaxation in VASP, 8 runs (35 atoms): 415 to 1,212 s each on 32 vCPUs (AMD EPYC, Intel Xeon).", "LDA forces on displaced atoms in VASP, 19 runs (35 atoms): 156 to 1,972 s each on 32 vCPUs (AMD EPYC, Intel Xeon).", "r²SCAN+rVV10 relaxation under constant forces in VASP, 2 runs (35 atoms): 1,155 to 1,162 s each on 32 vCPUs (AMD EPYC).", "r²SCAN+rVV10 levels on a fine mesh in VASP (35 atoms): 658 s on 32 vCPUs (AMD EPYC).", "PBEsol relaxation under constant forces in VASP, 2 runs (35 atoms): 325 to 327 s each on 32 vCPUs (AMD EPYC).", "PBEsol levels on a fine mesh in VASP, 5 runs (35 atoms): 226 to 382 s each on 32 vCPUs (AMD EPYC, Intel Xeon).", "LDA permittivity and Born charges by perturbation theory in VASP (35 atoms): 778 s on 32 vCPUs (AMD EPYC).", "LDA relaxation under constant forces in VASP, 2 runs (35 atoms): 262 to 263 s each on 32 vCPUs (AMD EPYC, Intel Xeon).", "LDA levels on a fine mesh in VASP (35 atoms): 204 s on 32 vCPUs (Intel Xeon).", "HSE06 single point in VASP, 4 runs (35 atoms): 1,016 to 2,079 s each on 32 vCPUs (AMD EPYC).", "dielectric-dependent hybrid single point in VASP (35 atoms): 1,940 s on 32 vCPUs (AMD EPYC)."]}